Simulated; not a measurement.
{"formula": "MgCoTeO6", "space_group": "P-31c", "property": "refractive index and optical absorption", "method": {"name": "r²SCAN+U by independent particles, moved to HSE06's gap, without excitons, local fields, phonons or spin–orbit coupling", "program": "dft", "known_error": "We have no test on magnets, and in our tests on 54 other crystals with direct gaps over 1.2 eV, it missed the refractive index measured below the gap by 3% on average."}, "notes": ["In a magnet one shift for all transitions is crude, and those within an ion's own shell, which colour many such crystals, are missing. If p, d or f levels of Te form a band edge, spin–orbit coupling mixes them, which can brighten a weak or forbidden transition, though not one that parity forbids, and can shrink the spread between polarisations.", "The onsets share the error of HSE06's gap. In our tests on 44 magnetic insulators of 3d metals, HSE06 missed the measured gap, mostly an edge of absorption, by 0.7 eV on average, and was usually too wide.", "The remaining notes are on the crystal's structure and ground state.", "In our tests on oxides, the gap in r²SCAN with a U missed measured ones by 0.5 eV on average, and was about as often too wide as too narrow.", "r²SCAN+U can choose the wrong magnetic order, or give one to a crystal that really has none."], "caution": "Some of these results are doubtful; see the notes after them.", "values": {"refractive_index_at_long_wavelengths": 2.24, "electronic_permittivity": 5.01, "refractive_index_at_589_nm": 2.41, "refractive_index_at_589_nm_by_polarisation": {"across c": 2.51, "along c": 2.2}, "birefringence_at_long_wavelengths": 0.248, "birefringence_at_589_nm": 0.314, "abbe_number": null, "onset_of_direct_absorption_at_1_per_μm_eV": 2.68, "onset_above_band_gap_eV": 0.01, "onset_of_direct_absorption_at_10_per_μm_eV": 2.82, "direct_absorption_at_589_nm_per_μm": 0, "efficiency_of_an_ideal_solar_cell_0.5_μm_thick_by_direct_absorption_percent": 9.1}, "structure": {"cell": {"a": 4.929, "c": 9.02}, "sites": [["Mg", "2b", 0, 0, 0], ["Co", "2c", "1/3", "2/3", 0.25], ["Te", "2d", "2/3", "1/3", 0.25], ["O", "12i", 0.0084, 0.3584, 0.1358]], "relaxed_in": "r²SCAN+U (U = 2.3 eV on Co)", "starting_structure": "a calculated one from the Alexandria database"}, "ground_state": {"method": "r²SCAN+U", "program": "dft", "energy_above_hull_meV_per_atom": 46, "magnetic_order": "antiferromagnetic"}, "notes_on_the_results": {"notes": ["Every transition is moved up by 1.21 eV, which makes the least direct gap 2.67 eV, as in HSE06. That is also its band gap, to within 0.02 eV.", "The transition across r²SCAN+U's least direct gap is weak: its Kane energy 2|p|²/m is 0.12 eV, as a mean over polarisations. The first transition at that point whose mean Kane energy is 1 eV or more lies 2.45 eV higher.", "Some polarisation reaches 1 per μm at 2.67 eV, and at 2.76 eV all of them do, a spread of 0.09 eV.", "Up to 10 eV, the mean ε₂, smoothed, has peaks of 2.6 at 2.9 eV, 4.3 at 4.4 eV, 4.3 at 5.1 eV and 5.9 at 6.3 eV.", "The mean index rises by 0.2315 from 656 to 486 nm, for an Abbe number of 6.1, which doesn't count, since the crystal absorbs at or near those wavelengths.", "Sunlight (AM1.5G) offers 4.3 mA/cm² above the band gap of 2.67 eV, of which a film 500 nm thick on a mirror, with no reflection at its front, absorbs 4.2. With only the radiative loss of a perfect absorber with that gap, a film's efficiency would be 9.1%.", "The order of its spins splits polarisations that the given structure makes alike, so the spread of the onsets is unsure, and the birefringence may owe something to that order."]}, "run_times": {"this_property": ["HSE06 single point with band energies (36 atoms, 24 k-points, bands at 4 k-points, spin-polarised): 2.2 min on 16 vCPUs (AMD EPYC).", "r²SCAN+U single point with independent-particle optics, 2 runs (36 atoms, 128 k-points, spin-polarised): 67 s (1 k-point for the optics, 64 empty bands) and 72 min (111 empty bands) on 16 vCPUs (AMD EPYC).", "Together these used 20 vCPU-hours."]}}